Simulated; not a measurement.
{"formula": "Ni2CuGa2", "space_group": "P4/mbm", "property": "Bader charges", "method": {"name": "r²SCAN, with Bader's analysis of the density", "program": "our DFT code", "known_error": "In our tests on over 100 crystals, our DFT code's and VASP's mean charges of an element differed by 0.01 e in the median, and by about 0.3 e at most, in perchlorates, where our DFT code's match a calculation with all the electrons."}, "notes": ["A Bader charge is not an oxidation state: in a salt it's usually smaller, and in an alloy it also counts how the atoms share the space.", "Our own script averages the atoms' charges, and gives any maximum of the density on a bond between two like atoms of a non-metal or metalloid to those atoms.", "Electrons between the atoms, as in an electride, count as an atom's unless the density has a maximum there."], "structure": {"cell": {"a": 6.753, "c": 2.724}, "sites": [["Ni", "4g", 0.1473, 0.6473, 0], ["Cu", "2b", 0, 0, 0.5], ["Ga", "4h", 0.3501, 0.8501, 0.5]], "relaxed_in": "r²SCAN", "starting_structure": "a calculated one from the Alexandria database"}, "values": {"mean_charges_e": {"Ni": -0.3, "Cu": 0.09, "Ga": 0.26}, "mean_basin_volumes_Å3": {"Ni": 12.3, "Cu": 13.2, "Ga": 12.2}}, "ground_state": {"method": "r²SCAN", "program": "our DFT code", "energy_above_hull_meV_per_atom": 100, "magnetic_order": "none"}, "run_times": {"this_property": ["Our DFT code, r²SCAN single point with Bader charges (10 atoms, 704 k-points): 76 s on 4 vCPUs (Intel Xeon)."]}}